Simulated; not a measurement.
{"formula": "Ba2Cu2ZrS5", "space_group": "C2/m", "property": "large polarons", "method": {"name": "r²SCAN, by Fröhlich's model and Feynman's solution of it, from the band masses, the Born charges and the vibrations at Γ", "program": "dft", "known_error": "In our tests on six simple semiconductors and halides, the electrons' coupling lay within 20% of the value that follows from measurements in five (listed by Devreese, arXiv:cond-mat/0004497) and was half of it in CuCl (whose measured phonon we took from memory), and holes, edges of d or f bands and compounds of Pb, Bi or Po weren't tested."}, "notes": ["Masses are in electron masses, at the polar phonons' energy from each band edge, and α is the Fröhlich coupling. The model leaves out short-range forces, which can trap a carrier whatever its α.", "Here k is in the reciprocal vectors of the cell that is given.", "The remaining notes are on the crystal's structure and ground state.", "r²SCAN puts Cu's and Ag's filled d levels too high, so such a compound's gap is typically 0.6 to 1.1 eV too narrow, and can close."], "caution": "Some of these results are doubtful; see the notes after them.", "values": {"electron_frohlich_coupling": 1.71, "electron_polaron_binding_meV": 45, "electron_polaron_mass_m_e": 0.82, "hole_frohlich_coupling": 1.82, "hole_polaron_binding_meV": 47, "hole_polaron_mass_m_e": 1.0, "mean_longitudinal_polar_phonon_meV": 25}, "structure": {"cell": {"a": 13.687, "b": 3.954, "c": 9.175, "beta": 116}, "sites": [["Ba", "4i", 0.1784, 0, 0.701], ["Cu", "4i", 0.4496, 0, 0.7099], ["Zr", "2a", 0, 0, 0], ["S", "2d", 0, 0.5, 0.5], ["S", "4i", 0.1423, 0, 0.2995], ["S", "4i", 0.3906, 0, 0.0547]], "relaxed_in": "r²SCAN", "starting_structure": "a calculated one, made by putting other elements into a structure from the Materials Project or the Crystallography Open Database and relaxing it with the learned potential PET-OMat"}, "ground_state": {"method": "r²SCAN", "program": "dft", "energy_above_hull_meV_per_atom": 0, "magnetic_order": "none"}, "notes_on_the_results": {"notes": ["ε∞ is 7.74 and ε₀ is 28.2, and 1/ε∞ − 1/ε₀, as a mean over directions, is 0.0902. The longitudinal polar modes that screen most lie between 10 and 38 meV. One mean stands for them only roughly.", "Electrons, at the zone-boundary point k = (1, 0, 0): the conductivity mass is 0.54, and α uses ⟨√m⟩² = 0.64. Summed over the polar modes, α is 1.71, and with a mean phonon of 26 meV the length √(ħ/2mω) is 15.2 Å. The polaron is bound by 44.7 meV, and its mass is 0.82. With the band's anisotropy, the coupling is taken to add to the polaron's mass as α = 2.13 would in a round band. By direction and band, the masses run from about 0.30 to 2.5 or more, so one mass stands for them only roughly.", "Holes, at Γ: the conductivity mass is 0.65, and α uses ⟨√m⟩² = 0.74. Summed over the polar modes, α is 1.82, and with a mean phonon of 25 meV the length √(ħ/2mω) is 14.3 Å. The polaron is bound by 47.4 meV, and its mass is 1.0. With the band's anisotropy, the coupling is taken to add to the polaron's mass as α = 2.24 would in a round band. By direction and band, the masses run from about 0.32 to 1.4 or more, so one mass stands for them only roughly.", "With so narrow a calculated gap, ε∞ and a light band's mass can be far off, and the polarons' values with them."]}, "run_times": {"this_property": ["r²SCAN DFPT Γ-point phonons, permittivity and Born charges with their ground state (10 atoms, 200 k-points, further k-points of its own for the field's response): 2.1 min on 16 vCPUs (AMD EPYC).", "r²SCAN single point with band energies, 2 runs (10 atoms, 108 k-points, bands at 105 k-points): 10 s each on 16 vCPUs (AMD EPYC).", "Together these used 39 vCPU-minutes."]}}